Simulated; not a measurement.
{"material": "amorphous SiO₂/largely crystalline HfO₂ with an oxide layer of 75% Ba and 25% Yb", "family": "dipole layers between amorphous silica and largely crystalline hafnia", "design": {"dopant": "Yb", "codopant": "Ba", "share": 75}, "added_cations_1e14_per_cm2": {"Ba": 5.44, "Yb": 1.81}, "method": "Learned potentials made this structure. NEP89 quenched the two films, and PET-MAD relaxed them, and then, with every mass set to 25 u, melted the middle of the stack at 5000 K, held it at 3200 K for 4.5 ps, cooled it to 1400 K in 9 ps and then to 100 K, and relaxed it. r²SCAN in VASP at 420 eV (PAW, Γ point, dipole correction) then relaxed it for up to 12 steps, towards 0.12 eV/Å. Atoms tagged 0 stayed where the potentials put them, and those tagged 2 moved as one body. A threshold shift is the vacuum step of a blank, which is the same stack with a layer of HfO₂, less this stack's. The learned potential is poor for open 4f shells, so it melted Lu in place of Yb, and only the DFT relaxation tells the two apart. There Yb is trivalent, with its 4f electrons held in the core, so their levels are left out of the gap. Our DFT code has no PAW file of Eu, Gd or Yb with 4f in the core, so VASP calculated these cells. The undoped ones are our DFT code's.", "check_against_measurements": "This method missed its check: for six elements, differences between mean shifts were 0.32 V off, where 0.25 was allowed and predicting no change gives 0.44. That supports a large change's direction, and not its size. The other quantities are unchecked. No measured shift was compared for Ba. No measured shift was compared for Yb.", "limits": "There is no silicon channel, gate metal or fixed charge, and the layer was put at the interface by hand. The potentials have no explicit long-range electrostatics. PET-MAD's energies favour large dipoles more than r²SCAN's do, so it probably exaggerates differences between layers. The slab's free faces can set its gap. The melt's height is fixed by an assumed volume for each oxide, which the added thickness mostly repeats.", "note": "This is one small glass. Its step scatters from glass to glass by 0.6 to 1.2 V, depending on the layer, so only the mean of many is a prediction. A state's shares are of its weight inside VASP's PAW spheres, and another division would give other shares.", "zero_of_the_shifts": "The blank only adds HfO₂ to HfO₂, which should shift nothing, yet its vacuum step lies 0.26 ± 0.05 V from that of the stack with no layer, for an unknown cause. So the zero of these shifts is unsure by about that much, and those from the blank were mostly more negative than the measured ones.", "threshold_shift_of_all_cells_V": {"mean": -1.179, "standard_error": 0.086, "cells": 127, "mean_from_the_stack_with_no_layer": -0.911}, "r2SCAN": {"vacuum_step_hafnia_less_silica_eV": 0.006, "slab_gap_eV": 3.794, "highest_filled_state_shares": {"O": 0.89, "Si": 0.0, "Hf": 0.08, "Ba": 0.03, "Yb": 0.0}, "lowest_empty_state_shares": {"O": 0.55, "Si": 0.39, "Hf": 0.01, "Ba": 0.05, "Yb": 0.01}, "threshold_shift_V": -1.867, "largest_force_left_eV_per_angstrom": 0.404, "dopants": {"Ba": {"effective_coordination_number": 5.57, "oxygen_bond_angstrom": 2.693, "share_of_its_oxygens_on_Si": 0.7, "share_of_its_oxygens_on_Hf": 0.41}, "Yb": {"effective_coordination_number": 5.76, "oxygen_bond_angstrom": 2.233, "share_of_its_oxygens_on_Si": 0.38, "share_of_its_oxygens_on_Hf": 0.85}}, "Si_O_Si_bridges": 40, "oxygens_on_one_Si": 16, "O_O_bonds": 0}, "structure_from_the_learned_potentials": {"cell_angstrom": [10.5, 10.5, 29.0], "elements": "O O O O Si O Si O O O O O Si O O Si Si Si O Si Si O O O Si O Si O O Si O O O Si O O O O O Si Si O O Si O O O O O Si Si O O O O O O Si Si O Si O O O Si Si O O Si O O Si O Hf Hf O O O O O O O O O O O O Hf O O Hf Hf O O O Hf Hf O O Hf O Hf Hf O Hf Hf Hf Hf O O Hf O Hf O O O O O O O O O O Hf O O O O Hf Hf Hf Hf O O O O Hf O Hf O O Hf O O O Ba Ba O Yb O Ba O Ba O O Ba Ba O Yb O O", "tags": "01001111001000010100011011110001001000001110110010001011111100011010110121211222221112211222122211121112112111222212111121112122211212222221211111111111111111111", "positions_angstrom": [[7.958, 3.794, 7.508], [6.197, 8.652, 9.919], [5.118, 6.359, 5.207], [9.864, 5.05, 5.957], [2.919, 9.675, 9.45], [0.808, 2.829, 9.646], [3.486, 4.907, 10.612], [6.859, 0.884, 12.585], [9.252, 0.925, 7.659], [0.346, 1.408, 5.526], [4.724, 5.872, 9.989], [6.62, 9.999, 7.521], [1.799, 3.466, 8.47], [5.679, 4.941, 7.296], [5.818, 0.955, 5.348], [3.431, 5.979, 16.863], [1.825, 1.175, 6.203], [8.022, 0.108, 11.785], [1.164, 7.209, 6.414], [4.845, 2.131, 5.899], [5.746, 4.946, 5.664], [6.438, 4.006, 9.59], [0.168, 2.268, 14.058], [1.703, 10.051, 6.209], [1.033, 1.349, 10.274], [4.384, 10.28, 13.192], [6.574, 8.0, 11.37], [6.842, 6.371, 11.361], [5.318, 7.782, 7.537], [0.31, 5.913, 6.988], [3.46, 8.271, 5.862], [4.072, 3.887, 11.749], [8.858, 8.914, 8.688], [5.643, 9.071, 8.47], [3.105, 9.04, 10.955], [2.117, 8.838, 8.288], [7.311, 4.863, 5.199], [4.976, 3.59, 5.147], [1.847, 2.175, 7.491], [2.095, 8.552, 6.689], [8.877, 7.283, 9.134], [2.064, 6.148, 17.848], [7.977, 0.469, 10.153], [9.296, 1.217, 6.029], [5.253, 8.042, 12.279], [3.155, 3.883, 9.267], [4.357, 10.012, 8.788], [9.771, 6.56, 8.014], [7.394, 6.479, 8.94], [6.4, 3.652, 7.98], [5.002, 7.804, 5.937], [8.697, 2.614, 5.453], [9.442, 7.182, 10.586], [8.28, 0.032, 5.48], [10.491, 0.2, 9.803], [1.234, 1.448, 11.867], [2.23, 5.676, 11.223], [9.083, 10.478, 8.996], [0.317, 0.931, 13.202], [3.267, 5.337, 15.435], [6.719, 10.214, 5.884], [3.318, 1.574, 5.626], [5.481, 2.404, 7.409], [0.293, 7.632, 16.387], [9.904, 6.228, 16.382], [8.514, 4.124, 6.011], [2.446, 0.707, 9.728], [6.064, 8.851, 5.259], [6.343, 5.682, 9.92], [7.718, 8.978, 11.985], [1.253, 4.799, 7.721], [3.874, 8.89, 12.503], [6.093, 2.416, 22.029], [8.513, 9.421, 19.71], [7.558, 2.413, 23.422], [8.582, 6.696, 15.597], [9.935, 0.67, 20.208], [0.84, 5.916, 22.032], [0.84, 9.42, 22.029], [0.843, 2.419, 22.039], [8.816, 9.429, 21.831], [3.604, 7.67, 23.788], [7.409, 7.732, 19.958], [7.232, 9.243, 17.881], [2.166, 0.673, 20.087], [6.41, 4.161, 23.851], [3.567, 9.43, 21.833], [6.318, 10.416, 14.517], [9.89, 2.279, 18.132], [3.602, 4.168, 23.799], [4.98, 7.664, 22.322], [7.562, 5.913, 23.421], [6.849, 6.039, 18.202], [1.165, 7.668, 23.841], [8.818, 2.417, 21.84], [4.974, 0.666, 22.321], [6.069, 4.036, 18.031], [5.502, 0.596, 16.144], [1.876, 9.533, 18.122], [10.224, 0.669, 22.324], [4.695, 0.698, 20.152], [5.872, 7.788, 18.412], [3.308, 9.465, 19.752], [6.415, 7.664, 23.847], [3.313, 5.776, 19.788], [5.871, 0.725, 18.236], [7.563, 9.418, 23.418], [3.364, 2.462, 19.711], [7.268, 2.276, 17.966], [1.94, 2.284, 18.14], [2.312, 5.916, 23.418], [6.09, 9.415, 22.032], [2.311, 2.417, 23.426], [8.85, 4.168, 23.795], [9.846, 9.518, 18.125], [1.158, 0.666, 23.85], [9.729, 6.127, 18.094], [9.878, 4.203, 20.085], [2.123, 4.205, 19.877], [7.403, 4.12, 19.705], [8.849, 0.665, 23.796], [9.981, 7.723, 20.13], [4.666, 4.178, 20.253], [8.398, 5.906, 19.709], [6.407, 0.666, 23.847], [6.604, 8.59, 15.065], [3.6, 0.669, 23.795], [1.162, 4.17, 23.853], [10.227, 7.669, 22.319], [8.519, 2.392, 19.653], [0.722, 7.821, 18.49], [10.226, 4.165, 22.327], [4.72, 2.396, 18.217], [8.817, 5.919, 21.835], [8.854, 7.67, 23.788], [3.57, 5.914, 21.835], [2.311, 9.421, 23.416], [3.567, 2.421, 21.84], [4.974, 4.162, 22.326], [6.512, 4.183, 16.166], [6.091, 5.912, 22.036], [0.745, 0.726, 18.665], [4.721, 7.569, 20.075], [7.386, 0.594, 19.78], [2.21, 7.658, 19.889], [5.979, 6.149, 14.661], [2.896, 9.515, 15.58], [4.388, 7.311, 16.856], [0.675, 4.09, 18.285], [9.466, 0.397, 12.393], [8.643, 2.721, 15.683], [2.931, 8.043, 13.445], [1.978, 4.177, 13.56], [0.96, 10.146, 13.89], [0.049, 4.782, 16.099], [4.907, 1.731, 10.972], [0.657, 7.913, 12.137], [8.186, 0.203, 15.16], [8.538, 8.888, 16.151], [4.641, 9.521, 18.261], [4.231, 5.097, 18.003]]}, "structure_after_r2SCAN": {"cell_angstrom": [10.5, 10.5, 29.0], "elements": "O O O O Si O Si O O O O O Si O O Si Si Si O Si Si O O O Si O Si O O Si O O O Si O O O O O Si Si O O Si O O O O O Si Si O O O O O O Si Si O Si O O O Si Si O O Si O O Si O Hf Hf O O O O O O O O O O O O Hf O O Hf Hf O O O Hf Hf O O Hf O Hf Hf O Hf Hf Hf Hf O O Hf O Hf O O O O O O O O O O Hf O O O O Hf Hf Hf Hf O O O O Hf O Hf O O Hf O O O Ba Ba O Yb O Ba O Ba O O Ba Ba O Yb O O", "tags": "01001111001000010100011011110001001000001110110010001011111100011010110121211222221112211222122211121112112111222212111121112122211212222221211111111111111111111", "positions_angstrom": [[7.958, 3.794, 7.508], [6.278, 8.639, 9.853], [5.118, 6.359, 5.207], [9.864, 5.05, 5.957], [2.886, 9.679, 9.418], [0.826, 2.839, 9.662], [3.469, 4.973, 10.524], [6.557, 0.972, 12.31], [9.252, 0.925, 7.659], [0.346, 1.408, 5.526], [4.709, 5.921, 9.893], [6.62, 9.999, 7.521], [1.799, 3.466, 8.47], [5.679, 4.941, 7.296], [5.818, 0.955, 5.348], [2.59, 6.0, 16.259], [1.825, 1.175, 6.203], [7.817, 0.206, 11.669], [1.164, 7.209, 6.414], [4.845, 2.131, 5.899], [5.746, 4.946, 5.664], [6.424, 4.029, 9.584], [0.029, 2.027, 14.161], [1.703, 10.051, 6.209], [0.982, 1.332, 10.268], [4.072, 10.405, 12.77], [6.541, 8.037, 11.337], [6.778, 6.403, 11.346], [5.318, 7.782, 7.537], [0.31, 5.913, 6.988], [3.46, 8.271, 5.862], [4.06, 4.009, 11.693], [8.858, 8.914, 8.688], [5.643, 9.071, 8.47], [2.934, 8.903, 10.814], [2.117, 8.838, 8.288], [7.311, 4.863, 5.199], [4.976, 3.59, 5.147], [1.847, 2.175, 7.491], [2.095, 8.552, 6.689], [8.883, 7.292, 9.143], [1.227, 6.124, 17.232], [7.855, 0.484, 10.025], [9.296, 1.217, 6.029], [5.128, 8.132, 12.065], [3.188, 3.877, 9.211], [4.357, 10.012, 8.788], [9.771, 6.56, 8.014], [7.412, 6.464, 8.922], [6.4, 3.652, 7.98], [5.002, 7.804, 5.937], [8.697, 2.614, 5.453], [9.391, 7.198, 10.62], [8.28, 0.032, 5.48], [10.423, 0.221, 9.799], [1.103, 1.438, 11.867], [2.146, 5.68, 11.036], [9.035, 10.479, 8.981], [0.085, 0.823, 13.108], [2.389, 5.492, 14.78], [6.719, 10.214, 5.884], [3.318, 1.574, 5.626], [5.481, 2.404, 7.409], [-0.528, 7.554, 15.754], [9.074, 6.155, 15.764], [8.514, 4.124, 6.011], [2.403, 0.704, 9.724], [6.064, 8.851, 5.259], [6.329, 5.713, 9.891], [7.612, 9.079, 11.979], [1.253, 4.799, 7.721], [3.703, 8.901, 12.286], [5.218, 2.383, 21.358], [7.707, 9.391, 19.078], [6.683, 2.38, 22.75], [7.775, 6.626, 14.956], [9.118, 0.634, 19.539], [-0.035, 5.883, 21.361], [-0.034, 9.388, 21.357], [-0.032, 2.386, 21.367], [7.941, 9.396, 21.16], [2.73, 7.637, 23.116], [6.586, 7.695, 19.329], [6.451, 9.252, 17.339], [1.334, 0.638, 19.414], [5.536, 4.128, 23.18], [2.693, 9.397, 21.161], [5.784, 10.457, 14.12], [9.086, 2.252, 17.502], [2.728, 4.135, 23.127], [4.106, 7.631, 21.651], [6.688, 5.88, 22.749], [5.99, 6.014, 17.562], [0.291, 7.636, 23.17], [7.944, 2.384, 21.168], [4.1, 0.633, 21.65], [5.235, 3.994, 17.397], [4.848, 0.676, 15.635], [1.073, 9.483, 17.494], [9.35, 0.636, 21.652], [3.854, 0.677, 19.522], [5.084, 7.79, 17.823], [2.471, 9.43, 19.108], [5.541, 7.631, 23.176], [2.491, 5.731, 19.131], [5.117, 0.719, 17.723], [6.688, 9.385, 22.746], [2.528, 2.432, 19.056], [6.471, 2.265, 17.372], [1.138, 2.249, 17.492], [1.438, 5.883, 22.746], [5.215, 9.382, 21.361], [1.436, 2.384, 22.755], [7.975, 4.135, 23.124], [9.065, 9.453, 17.505], [0.284, 0.633, 23.179], [8.883, 6.086, 17.459], [9.035, 4.164, 19.429], [1.298, 4.177, 19.216], [6.567, 4.102, 19.066], [7.975, 0.632, 23.125], [9.144, 7.686, 19.476], [3.826, 4.164, 19.583], [7.544, 5.868, 19.067], [5.532, 0.633, 23.176], [5.874, 8.643, 14.707], [2.726, 0.636, 23.123], [0.287, 4.137, 23.181], [9.353, 7.636, 21.648], [7.715, 2.388, 19.021], [-0.09, 7.779, 17.866], [9.352, 4.133, 21.656], [3.921, 2.357, 17.614], [7.942, 5.886, 21.164], [7.98, 7.637, 23.117], [2.695, 5.881, 21.164], [1.437, 9.388, 22.745], [2.693, 2.388, 21.169], [4.1, 4.13, 21.655], [5.695, 4.097, 15.542], [5.217, 5.879, 21.364], [-0.071, 0.69, 18.004], [3.882, 7.541, 19.428], [6.588, 0.586, 19.209], [1.38, 7.628, 19.248], [5.189, 6.154, 14.146], [2.548, 9.701, 15.299], [3.568, 7.303, 16.355], [-0.141, 4.04, 17.648], [9.179, 0.75, 12.264], [7.944, 2.696, 15.1], [2.889, 8.049, 13.326], [1.602, 3.856, 13.175], [0.592, 9.883, 13.545], [-0.754, 4.72, 15.487], [4.794, 1.863, 10.72], [0.56, 7.49, 12.428], [7.655, 0.144, 14.754], [7.858, 8.803, 15.655], [3.863, 9.526, 17.66], [3.362, 4.997, 17.302]]}, "run_times": ["melt and quench of 2 cells with the learned potential PET-MAD, 64 runs (161 atoms): 2,278 to 5,481 s each on 4 vCPUs (AMD EPYC, Intel Xeon).", "r²SCAN relaxation in VASP, 127 runs (161 atoms): 1,347 to 9,140 s each on 16 vCPUs (AMD EPYC, Intel Xeon).", "HSE06 single point in VASP, 4 runs (161 atoms): 1,898 to 2,344 s each on 16 vCPUs (AMD EPYC)."]}